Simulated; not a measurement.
{"formula": "Sr2Pt4SnAs3", "space_group": "P-4m2", "property": "plasma frequency and Fermi velocity", "method": {"name": "r²SCAN", "program": "The DFT code and BoltzTraP2 26.3.1", "known_error": "In our tests on 28 metals, its plasma frequencies missed the measured ones by 13% in the median and were mostly too high, most of all in the magnets Fe and FeSn, at 1.7 and 2.6 times the measured."}, "notes": ["BoltzTraP2 interpolated the bands from 654 irreducible k-points. The sums over the Fermi surface are at 300 K, without spin–orbit coupling. The plasma frequency is Drude's, unscreened. All electrons are taken to have one mean free path λ, which isn't calculated. Correlations that make electrons heavier are left out."], "structure": {"cell": {"a": 4.487, "c": 10.31}, "sites": [["Sr", "2g", 0, 0.5, 0.2399], ["Pt", "1a", 0, 0, 0], ["Pt", "1b", 0.5, 0.5, 0], ["Pt", "2g", 0, 0.5, 0.6365], ["Sn", "1c", 0.5, 0.5, 0.5], ["As", "1d", 0, 0, 0.5], ["As", "2g", 0, 0.5, 0.8768]], "relaxed_in": "r²SCAN", "starting_structure": "a calculated one from the Alexandria database"}, "values": {"plasma_frequency_eV": 4.23, "rms_fermi_velocity_1e5_m_per_s": 4.8, "resistivity_times_mean_free_path_1e-16_ohm_m2": 14.6, "lowest_plasma_frequency_eV": 3.32, "highest_plasma_frequency_eV": 4.61, "resistivity_times_mean_free_path_along_best_axis_1e-16_ohm_m2": 12.6, "resistivity_times_mean_free_path_along_worst_axis_1e-16_ohm_m2": 21.4}, "ground_state": {"method": "r²SCAN", "program": "dft", "energy_above_hull_meV_per_atom": 127, "magnetic_order": "none"}, "notes_on_the_results": {"notes": ["The plasma frequency is 4.61 eV in the ab plane and 3.32 along c, with a root mean square of 4.23. On their own k-mesh, these sums have 0.62 states per eV and atom at the Fermi level.", "The resistivity times λ is 12.6 × 10⁻¹⁶ Ω m² in the ab plane and 21.4 along c, with a harmonic mean of 14.6."]}, "run_times": {"this_property": ["r²SCAN single point with band energies (10 atoms, 216 k-points, bands at 50 k-points): 17 s on 4 vCPUs (AMD EPYC).", "r²SCAN single point with band energies, 6 runs (10 atoms, 216 k-points): from 10 s (bands at 105 k-points) to 46 s (bands at 320 k-points) on 16 vCPUs, summing to 2.6 min.", "BoltzTraP2, band interpolation and Boltzmann transport, 4 runs (10 atoms, 6 bands): from 5 s (252 irreducible k-points) to 7 s (654 irreducible k-points) on 4 vCPUs (AMD EPYC), summing to 24 s.", "Together these used 44 vCPU-minutes."]}}